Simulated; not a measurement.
{"formula": "Mn4P6ON12", "space_group": "I-43m", "property": "electric field gradients and quadrupole couplings", "method": {"name": "r²SCAN", "program": "dft", "known_error": "In our tests on 74 crystals, none a known magnet or with a U, 83 quadrupole couplings lay typically 10% from the measured ones, but small ones can be far off, and in four salts with nearly degenerate d orbitals Fe's Mössbauer splittings were mostly 1.6 to 3 times too large."}, "notes": ["The gradients are for atoms at rest. Vzz is the tensor's principal value of largest size. A coupling is the size of eQVzz/h, for the isotope's tabulated quadrupole moment Q (Stone, IAEA, INDC(NDS)-0833, 2021).", "The remaining notes are on the crystal's structure and ground state.", "r²SCAN can choose the wrong magnetic order, or give one to a crystal that really has none."], "caution": "Some of these results are doubtful; see the notes after them.", "values": {"sites": {"Mn": {"Vzz_1e21_V_per_m2": -5.17, "asymmetry": 0.06, "Vzz_axis": "along ⟨111⟩ (towards a neighbouring O)", "isotope": "55Mn", "quadrupole_coupling_size_MHz": 41.2, "highest_NQR_line_MHz": 12.4}, "P": {"Vzz_1e21_V_per_m2": -1.01, "asymmetry": 0.01}, "O": {"Vzz_1e21_V_per_m2": 0.0}, "N": {"Vzz_1e21_V_per_m2": 5.15, "asymmetry": 0.92, "isotope": "14N", "quadrupole_coupling_size_MHz": 2.55, "highest_NQR_line_MHz": 2.5}}}, "structure": {"cell": {"a": 8.143}, "sites": [["Mn", "8c", 0.1473, 0.1473, 0.1473], ["P", "12d", 0.25, 0.5, 0], ["O", "2a", 0, 0, 0], ["N", "24g", 0.1398, 0.1398, 0.4082]], "relaxed_in": "r²SCAN", "starting_structure": "a guess, made by putting other elements into another crystal's structure, and relaxing or resizing it with learned potentials"}, "ground_state": {"method": "r²SCAN", "program": "dft", "energy_above_hull_meV_per_atom": 0, "magnetic_order": "antiferromagnetic"}, "notes_on_the_results": {"notes": ["Among the atoms of Mn, Vzz lies along 4 different directions.", "By Löwdin's projections, Mn's d orbitals hold 5.28 electrons, and dxy + dx²−y² − (dxz + dyz)/2 − dz² is −0.05, with z along the axis of Vzz. These counts move charge from anions to cations, so they compare only between sites with like neighbours, and to about 0.03 electron. A positive imbalance makes Vzz more positive, but uneven p orbitals, which aren't counted, often outweigh it.", "The gradients are those of the magnetic state, whose order, uneven filling of the orbitals or slight distortion can give a site a gradient or an asymmetry that the structure's symmetry forbids. Where it makes a site's atoms differ, the largest is given. Vzz runs from −1.01 to −0.91 at P. An NQR line leaves out the hyperfine field of that order, which would split it.", "Where the asymmetry is near 1, Vzz's sign and axis say little.", "The remaining notes are on the crystal's structure and ground state.", "In its magnetic order, a distortion strains the crystal by up to 0.4% and shifts atoms by up to 0.02 Å, which is averaged out in the structure that is given.", "Without a U, the gap in r²SCAN of a compound with moments on an open d shell can be several times too narrow."]}, "run_times": {"this_property": ["r²SCAN single point with electric field gradients (23 atoms, 192 k-points, spin-polarised): 34 s on 16 vCPUs (AMD EPYC).", "r²SCAN single point (23 atoms, 192 k-points, spin-polarised): 45 s on 16 vCPUs (AMD EPYC).", "Together these used 21 vCPU-minutes."]}}